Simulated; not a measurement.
{"formula": "Ba2Rh3", "space_group": "P-3m1", "property": "magnetic moments under pressure", "method": {"name": "r²SCAN+rVV10, from cells of slightly less and more volume with the shape and atoms relaxed, at 0 K", "program": "dft", "known_error": "In our tests of r²SCAN on three strongly magnetic metals, the net moment's fall with pressure was within 12% of the measured one in two of them, but three times too small in YFe₂, and in 29 crystals whose d ln m/d ln V was 1 or more, another meta-GGA found no magnetic order in half, and typically differed by a factor of two in the rest."}, "notes": ["Its molecules, chains or layers are only weakly bound to one another, so the modulus, and any slope per GPa, is rough.", "The remaining notes are on the crystal's structure and ground state.", "r²SCAN+rVV10 can give a metal moments that are too large, or that the real one lacks, and can choose the wrong order."], "caution": "Some of these results are doubtful; see the notes after them.", "structure": {"cell": {"a": 4.452, "c": 9.088}, "sites": [["Ba", "2d", "1/3", "2/3", 0.2692], ["Rh", "1a", 0, 0, 0], ["Rh", "2d", "1/3", "2/3", 0.9552]], "relaxed_in": "r²SCAN+rVV10", "starting_structure": "a calculated one from the Alexandria database"}, "values": {"log_moment_slope_with_log_volume": null, "hydrostatic_bulk_modulus_GPa": 16.4}, "ground_state": {"method": "r²SCAN+rVV10", "program": "dft", "energy_above_hull_meV_per_atom": 67, "magnetic_order": "ferromagnetic"}, "notes_on_the_results": {"notes": ["With 2% less and more volume (steps of 0.02 in ln V), and the shape and atoms relaxed, in the same magnetic order, the pressure changes by +0.34 and −0.31 GPa, which is a bulk modulus of 16.4 GPa. Each 1% of volume changes a by 0.10% and c by 0.79%.", "The integral of the spin density's size, which is 0.32 μB per atom, changes by −1.58% when squeezed and by −1.46% when stretched. Those make no single slope, as where the spin state changes. The squeezed side alone gives a d ln m/d ln V of 0.79 and the stretched side −0.73, and neither counts as a result.", "Its elastic constants didn't settle whether the structure is mechanically stable, and these results are for it with its symmetry kept.", "The remaining notes are on the crystal's structure and ground state.", "The crystal lies 67 meV per atom above another structure of this formula, one from OQMD in space group Cmce."]}, "run_times": {"this_property": ["r²SCAN+rVV10 relaxation in a fixed cell, 7 runs (5 atoms, 726 k-points, spin-polarised): from 23 s (4 steps) to 33 s (2 steps) on 16 vCPUs (Intel Xeon), summing to 3.4 min."]}}